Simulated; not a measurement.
{"formula": "LiCdBO3", "space_group": "P-6", "property": "band gap under pressure", "method": {"name": "r²SCAN, from cells of slightly less and more volume with the shape and atoms relaxed, at 0 K", "program": "dft", "known_error": "In our tests of r²SCAN on nine mostly stiff crystals without moments, the gap's dE/d ln V was on average 1.0 eV from the measured one and its dE/dP 7 meV per GPa, though a soft crystal's error per GPa can be many times that."}, "notes": ["The remaining notes are on the crystal's structure and ground state.", "The gap in r²SCAN is typically 20 to 30% too narrow, by our tests."], "values": {"gap_slope_with_pressure_meV_per_GPa": 32.8, "gap_slope_with_log_volume_eV": -3.11, "least_direct_gap_slope_with_log_volume_eV": -4.56, "hydrostatic_bulk_modulus_GPa": 94.9}, "structure": {"cell": {"a": 8.312, "c": 3.255}, "sites": [["Li", "3j", 0.3832, 0.0413, 0], ["Cd", "3k", 0.0302, 0.7027, 0.5], ["B", "1a", 0, 0, 0], ["B", "1c", "1/3", "2/3", 0], ["B", "1f", "2/3", "1/3", 0.5], ["O", "3j", 0.1915, 0.1055, 0], ["O", "3j", 0.2276, 0.4755, 0], ["O", "3k", 0.5402, 0.1446, 0.5]], "relaxed_in": "r²SCAN", "starting_structure": "a measured one from the Crystallography Open Database"}, "ground_state": {"method": "r²SCAN", "program": "dft", "energy_above_hull_meV_per_atom": 0, "band_gap_eV": 2.74, "magnetic_order": "none"}, "notes_on_the_results": {"notes": ["With 2% less and more volume (steps of 0.02 in ln V), and the shape and atoms relaxed, the pressure changes by +1.98 and −1.82 GPa, which is a bulk modulus of 94.9 GPa. Each 1% of volume changes a by 0.25% and c by 0.50%.", "The r²SCAN gap changes by +62 meV when squeezed and by −63 meV when stretched, so dE/d ln V is −3.11 eV and dE/dP is 32.8 meV per GPa.", "The least direct gap changes by +91 meV when squeezed and by −91 meV when stretched, so its dE/d ln V is −4.56 eV and its dE/dP is 48.1 meV per GPa."]}, "run_times": {"this_property": ["r²SCAN relaxation in a fixed cell, 5 runs (18 atoms, 300 k-points): from 8 s to 20 s (both of those: 2 steps) on 16 vCPUs, summing to 69 s.", "r²SCAN single point with band energies, 3 runs (18 atoms, 63 k-points, bands at 40 k-points): 9 to 16 s each on 4 vCPUs (AMD EPYC), summing to 34 s.", "Together these used 21 vCPU-minutes."]}}